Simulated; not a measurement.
{"formula": "Au", "space_group": "Im-3m", "property": "orbital make-up of the electronic states", "method": {"name": "r²SCAN, with Löwdin's projections of the states", "program": "our DFT code", "known_error": "In our tests on 61 crystals, our DFT code and VASP agreed within 0.05 eV on a centre and 1 point on a share nine times in ten, but another choice of orbitals often changes a share by 10 to 60% of itself, and typically moves a centre by 0.1 eV, or by 0.3 for an early metal's d and 0.7 for a metal's p."}, "notes": ["Our DFT code projects the states on free atoms' orbitals, made orthogonal by Löwdin's method, and our own script averages over energy, so counts and shares are approximate.", "A shell's centre is the mean energy of the middle 80% of its filled states, over all its element's atoms, and its marks are the means around their 10% and 90% points. Its count includes its share of the bonds, so a formally empty shell has one too.", "Energies are from the Fermi level, and states are counted down to −12 eV. A shell may have gaps between its marks, so its centre is a mean and needn't be a level. Weight in a distant band can pull a mark far out, and the centre too.", "Densities of states are of both spins, and are converged to about 5%, except beside narrow peaks and in dips. Those at the Fermi level are averaged over about 0.1 eV, so beside a steep edge they take in its tail.", "These states are calculated without spin–orbit coupling, which would split Au 5d."], "caution": "Some of these results are doubtful; see the notes after them.", "structure": {"cell": {"a": 3.278}, "sites": [["Au", "2a", 0, 0, 0]], "relaxed_in": "r²SCAN", "starting_structure": "a calculated one from the Materials Cloud three-dimensional crystals database, as copied in the data set Massive Atomic Diversity"}, "values": {"filled_shells": {"Au 5d": {"electrons_per_atom": 9.8, "centre_eV": -4.27, "lower_mark_eV": -6.3, "upper_mark_eV": -2.4}}, "states_at_the_fermi_level_per_eV_per_atom": 0.27, "mean_states_per_eV_per_atom_in_ranges_from_the_fermi_level": {"−1.5 to 0 eV": 0.26, "−0.3 to 0 eV": 0.27, "0 to 0.3 eV": 0.27, "0 to 1.5 eV": 0.26}, "shares_at_the_fermi_level_percent": {"Au 5d": 31, "the rest": 69}, "states_at_the_fermi_level_per_eV_per_atom_of_its_element": {"Au 5d": 0.082}}, "ground_state": {"method": "r²SCAN", "program": "our DFT code", "energy_above_hull_meV_per_atom": 20, "magnetic_order": "none"}, "notes_on_the_results": {"notes": ["Within 1.5 eV of the Fermi level the density of states, per eV and atom and averaged over about 0.1 eV, is highest (0.27) at +0.05 eV. Within 1.5 eV of the Fermi level it is lowest (0.25) at −1.05 eV.", "The rest of the states lies in shells that aren't named, such as most elements' outer s, or in no orbital, as between the atoms. At the Fermi level it is so large that the named shells are a poor description. Most metals' empty p shells aren't projected on, so their neighbours' counts and shares take in part of that weight.", "The remaining notes are on the crystal's structure and ground state.", "Another structure of this formula, one from the Materials Project in space group Fm-3m, lies 20 meV per atom below the crystal."]}, "run_times": {"this_property": ["Our DFT code, r²SCAN single point with density of states (1 atom, 15×15×15 k-mesh, 28×28×28 k-mesh for the density of states): 4 s on 4 vCPUs (AMD EPYC)."]}}